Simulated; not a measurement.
{"formula": "Ca6Pd3Pt", "space_group": "P2_1/m", "property": "orbital make-up of the electronic states", "method": {"name": "r²SCAN, with Löwdin's projections of the states", "program": "our DFT code", "known_error": "In our tests on 61 crystals, our DFT code and VASP agreed within 0.05 eV on a centre and 1 point on a share nine times in ten, but another choice of orbitals often changes a share by 10 to 60% of itself, and typically moves a centre by 0.1 eV, or by 0.3 for an early metal's d and 0.7 for a metal's p."}, "notes": ["Our DFT code projects the states on free atoms' orbitals, made orthogonal by Löwdin's method, and our own script averages over energy, so counts and shares are approximate.", "A shell's centre is the mean energy of the middle 80% of its filled states, over all its element's atoms, and its marks are the means around their 10% and 90% points. Its count includes its share of the bonds, so a formally empty shell has one too.", "Energies are from the Fermi level, and states are counted down to −12 eV. A shell may have gaps between its marks, so its centre is a mean and needn't be a level. Weight in a distant band can pull a mark far out, and the centre too.", "Densities of states are of both spins, and are converged to about 5%, except beside narrow peaks and in dips. Those at the Fermi level are averaged over about 0.1 eV, so beside a steep edge they take in its tail.", "The empty d shell of Ca is projected on for the shares, and not for the counts.", "The d shell of Ca is wide enough to take in part of the neighbours' states, so its weight at the Fermi level can be too high.", "These states are calculated without spin–orbit coupling, which would split Pt 5d."], "caution": "Some of these results are doubtful; see the notes after them.", "values": {"filled_shells": {"Pd 4d": {"electrons_per_atom": 9.7, "centre_eV": -2.88, "lower_mark_eV": -3.5, "upper_mark_eV": -2.1}, "Pt 5d": {"electrons_per_atom": 9.5, "centre_eV": -3.0, "lower_mark_eV": -3.6, "upper_mark_eV": -2.2}}, "states_at_the_fermi_level_per_eV_per_atom": 0.39, "mean_states_per_eV_per_atom_in_ranges_from_the_fermi_level": {"−1.5 to 0 eV": 0.37, "−0.3 to 0 eV": 0.37, "0 to 0.3 eV": 0.48, "0 to 1.5 eV": 0.63}, "shares_at_the_fermi_level_percent": {"Ca 3d": 46, "Pd 4d": 5, "Pt 5d": 2, "the rest": 47}, "states_at_the_fermi_level_per_eV_per_atom_of_its_element": {"Ca 3d": 0.3, "Pd 4d": 0.071, "Pt 5d": 0.093}}, "structure": {"cell": {"a": 10.666, "b": 4.227, "c": 12.604, "beta": 110.46}, "sites": [["Ca", "2e", 0.0221, 0.25, 0.3906], ["Ca", "2e", 0.0758, 0.25, 0.9105], ["Ca", "2e", 0.3988, 0.25, 0.5699], ["Ca", "2e", 0.6506, 0.25, 0.2011], ["Ca", "2e", 0.6523, 0.25, 0.8936], ["Ca", "2e", 0.751, 0.25, 0.6733], ["Pd", "2e", 0.144, 0.25, 0.1632], ["Pd", "2e", 0.4058, 0.25, 0.9686], ["Pd", "2e", 0.7996, 0.25, 0.4643], ["Pt", "2e", 0.4206, 0.25, 0.2951]], "relaxed_in": "r²SCAN", "starting_structure": "a calculated one from the Alexandria database"}, "ground_state": {"method": "r²SCAN", "program": "our DFT code", "energy_above_hull_meV_per_atom": 77, "magnetic_order": "none"}, "notes_on_the_results": {"notes": ["Within 1.5 eV of the Fermi level the density of states, per eV and atom and averaged over about 0.1 eV, is highest (0.83) at the upper end of that range. Within 1.5 eV of the Fermi level it is lowest (0.29) at −1.40 eV.", "The rest of the states lies in shells that aren't named, such as most elements' outer s, or in no orbital, as between the atoms. At the Fermi level it is so large that the named shells are a poor description. Most metals' empty p shells aren't projected on, so their neighbours' counts and shares take in part of that weight."]}, "run_times": {"this_property": ["Our DFT code, r²SCAN single point with density of states, 2 runs (20 atoms, 108 k-points, 672-point k-mesh for the density of states): 2.2 to 3.3 min each on 16 vCPUs.", "Of these, the runs added for the analysis of the shells (methods run: r²SCAN) used 53 vCPU-minutes.", "Of these, the runs added for the analysis of the Fermi level (methods run: r²SCAN) used 35 vCPU-minutes.", "A calculation may also rest on runs that weren't added for it."]}}